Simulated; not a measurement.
{"subject": "A step of wet etching: the Si–Si bond of Si(SiH₃)(CH₃)(OH)–SiH₃, attacked in water by peracetic acid, as an oxidant, with 3 further water molecules", "context": "The cluster is a free molecule that stands for one site of silicon with carbon, with no lattice to hold it. The etchant is met in mixtures of HF, H₂O₂ and acetic acid. Clusters and etchants are crossed systematically, so this needn't be a workable etch, and one step's rate isn't a film's etch rate.", "cluster_smiles": "C[Si:1](O)([SiH3])[SiH3:2]", "etchant_smiles": "[OH:3][O:4]C(C)=O", "numbered_atoms": "1 is the centre, 2 leaves it, and 3 or an atom like it attacks, and parts from 4. Protons on N, O, S and halogens are free to move, so the names are of the starting forms.", "total_charge": 0, "method": {"search": "A learned potential (OrbMol-v2), with a correction for the solvent that we fitted to DFT, searched at random for the complexes, intermediates and saddles, with protons passing directly or by way of the other molecules. It kept only paths on which the named etchant breaks the named bond, though a water may bind the centre too, and which leave the cluster's other bonds whole. So an attack by another of the molecules, on another bond or on a capping group may be faster. Most of that search ran on a quicker network that we taught to copy the potential, which then refined the lowest. All structures are closed shells, so no path by way of radicals, or of the solid's own electrons and holes, was searched.", "structures_and_vibrations": "B3LYP-D4 in PySCF, in a C-PCM continuum of water with SMD's radii (but at least 2 Å for metals), then converged the lowest candidates, followed each saddle downhill to both its ends by relaxations in short steps, and gave the vibrations, by differences of its forces. Its basis is def2-SVP on H to F, and def2-TZVP on heavier atoms without the main groups' f functions, with diffuse functions on N, chalcogens and halogens. Every structure, vibration and energy here is from DFT or beyond. ", "energies": "Final energies are single points by PySCF, in the def2-TZVPD basis with density fitting, in SMD's continuum of water at 25 °C, with SMD18's radii for Br and I and at least 2 Å for each metal. Elements past Kr have def2's scalar-relativistic core potentials, and there is no other relativity, no spin–orbit coupling and no counterpoise correction. The second continuum is C-PCM, with 1.2 times the van der Waals radii (1.32 Å for H, and at least 2.4 Å for metals) and no surface tensions. The values in a vacuum are on the same structures. There most ions with two or more negative charges don't bind their last electrons, which only the basis holds in. CCSD(T) is a composite estimate of its basis limit in a vacuum, with ωB97M-V's solvation energy added: Hartree–Fock in quadruple zeta, MP2's correlation extrapolated from triple and quadruple zeta (both by PySCF), and Psi4's DLPNO-CCSD(T) less its local MP2 in triple zeta, with its normal cut-offs, but for a tight one on pairs and looser ones on triples. The bases are jun-cc-pV(n+d)Z for H, B to F and Al to Cl, cc-pwCVnZ for the d block, and aug-cc-pwCVnZ less its highest diffuse shell for the heavier p block, with core potentials from Cu on. The d block's outer cores and the heavier p block's d shells are correlated, and other cores are frozen. On 14 small reactions of ours, the local approximation was 0.014 eV (0.6% of their mean size) from canonical CCSD(T) on average, and at most 0.04 eV (3%), and bound every complex a little too weakly.", "charges_and_bond_orders": "Charges, Wiberg's bond orders (both in intrinsic atomic orbitals) and frontier levels are ωB97M-V's in SMD. Atoms are numbered by their lines in that point's own structure, and angles are in degrees.", "free_energies": "A free energy adds to each method's energy the zero-point and thermal terms of a rigid rotor and harmonic oscillator, with Grimme's free-rotor entropy for soft modes, at 1 mol/L. Each state is the lowest arrangement that was found for it, with no symmetry number or entropy of conformers, so values are for one bond. Changes of conformer and of hydrogen bonds, the moves of protons away from an intermediate's centre or within the reactants' and products' complexes, and a metal's uptake of water are all taken to be fast.", "barriers_and_rates": "The barrier is the largest rise in free energy along the path, from the separate reactants, their complex, or any intermediate that is reached before that rise's top. B3LYP-D4, with estimated thermal terms, judges which minima off the path are so reached. But where such a minimum seemed deep enough to raise the barrier, and its way in lay within about 30 kJ/mol of that top, ωB97M-V at 25 °C settles it for all methods. Every method's barrier is along the path that is lowest by ωB97M-V, which needn't be its own lowest. Rates are Eyring's, with no tunnelling or recrossing. The continuum is that of pure water at 25 °C at every temperature, which is a rough stand-in for a hot or concentrated bath, and its own entropy is counted in the energy. Bringing molecules together costs a gas's entropy here, so a barrier from the separate reactants probably grows too fast with temperature, by roughly 15 kJ/mol in 100 K, and these rates give no reliable activation energy."}, "known_errors": "These calculations missed their check against measurements, in every method. On 31 measured rates of molecules in water, ωB97M-V's barriers are 13 kJ/mol (17%) off on average, which is over a hundredfold in rate. It orders 49 of 53 clearly different pairs of molecules' rates rightly, but its differences are about as far off as the measured ones are large. Against 19 etch rates of Si, Ge and their compounds, each taken as one site's barrier, it's 27 kJ/mol (30%) off, and orders only 16 of 21 clear pairs rightly, so it doesn't predict selectivities. Its 22 activation energies are 30 kJ/mol (51%) too low on average. No molecule tested an oxidation, fluoride's attack on Si, or any bond of Si or Ge but Si–O, and nothing tested HfO₂, ZrO₂, a low-k film or any III–V compound but AlN. For Si–Si and Si–H bonds, ωB97M-V's barriers are 4 kJ/mol (5%) off on average against five etch rates of silicon, in baths with no oxidant. In our oxidations by peroxides, ωB97M-V is on average 14 kJ/mol (about 12% of the barrier) above CCSD(T) at 100 highest saddles whose O–O is over 1.7 Å, by up to 49, but on average level with it at 292 shorter ones. So a barrier with a long O–O is probably too high, and its choice between two mechanisms with unlike O–O lengths is unreliable. The products' complex is the lowest oxidised form that was found, which may lie further steps beyond the last saddle. In our own tests, three new searches in place of the one, with an earlier and less thorough way of following them up, moved 102 barriers by 4 kJ/mol (6%) on average, 13 of them by over 10, and by at most 26. Converging and vibrating the structures again in a triple-zeta basis on every atom moved 21 smaller cases' barriers by 1.2 kJ/mol (1.4%) on average, and by at most 4. The forces leave out the grid's response. Adding it, on a finer grid, moved 34 structures' free energies by 0.3 kJ/mol on average (0.4% of a typical barrier), and by at most 3.", "separate_reactants": {"about": "The zero of every level is the cluster alone at 1 mol/L, and the etchant together with its waters at 1 mol/L, each in the continuum.", "cluster": {"centre": "Si2", "centre's_charge": 0.92, "centre's_neighbours": [{"atoms": "Si2–Si5", "group": "SiH₃, which leaves", "length_ang": 2.357, "bond_order": 0.94, "charge": 0.33}, {"atoms": "Si2–C1", "group": "CH₃", "length_ang": 1.865, "bond_order": 0.89, "charge": -0.88, "angle_from_the_leaving_atom": 111}, {"atoms": "Si2–O3", "group": "OH", "length_ang": 1.68, "bond_order": 0.73, "charge": -0.91, "hydrogen_bonds_accepted": 0, "angle_from_the_leaving_atom": 110}, {"atoms": "Si2–Si4", "group": "SiH₃", "length_ang": 2.357, "bond_order": 0.94, "charge": 0.33, "angle_from_the_leaving_atom": 109}], "highest_filled_eV": -9.05, "lowest_empty_eV": 0.894}, "etchant_with_its_waters": {"molecules": "C₂H₄O₃ + 3 H₂O", "highest_filled_eV": -11.032}}, "mechanism": "oxidation in several steps", "lowest_path_found": [{"point": "the reactants' complex", "molecules": "Si₃CH₁₀O + C₂H₄O₃ + 3 H₂O", "free_energy_at_25_C_kJ_per_mol": {"ωB97M-V": 22.8, "PBE0-D3(BJ)": 18.2, "r²SCAN-D4": 19.7, "LC-ωPBE-D3(BJ)": 21.8, "ωB97M-V in C-PCM": 28.2}, "energy_without_thermal_terms_by_ωB97M-V_kJ_per_mol": -33.1, "centre": "Si2", "centre's_charge": 0.89, "centre's_neighbours": [{"atoms": "Si2–Si5", "group": "SiH₃, which leaves", "length_ang": 2.356, "bond_order": 0.95, "charge": 0.34}, {"atoms": "Si2–C1", "group": "CH₃", "length_ang": 1.864, "bond_order": 0.9, "charge": -0.88, "angle_from_the_leaving_atom": 112}, {"atoms": "Si2–O3", "group": "OH", "length_ang": 1.686, "bond_order": 0.71, "charge": -0.85, "hydrogen_bonds_accepted": 2, "angle_from_the_leaving_atom": 109}, {"atoms": "Si2–Si4", "group": "SiH₃", "length_ang": 2.355, "bond_order": 0.95, "charge": 0.34, "angle_from_the_leaving_atom": 110}]}, {"point": "saddle 1", "what": "Between the two ends of its descents, Si2–O6 forms.", "unstable_mode_per_cm": "84i", "that_mode_mostly_changes": ["Si2–O6"], "free_energy_at_25_C_kJ_per_mol": {"ωB97M-V": 101.0, "PBE0-D3(BJ)": 100.7, "r²SCAN-D4": 92.5, "LC-ωPBE-D3(BJ)": 105.5, "ωB97M-V in C-PCM": 103.7}, "energy_without_thermal_terms_by_ωB97M-V_kJ_per_mol": 39.7, "centre": "Si2", "centre's_charge": 0.92, "centre's_neighbours": [{"atoms": "Si2–Si5", "group": "SiH₃, which leaves", "length_ang": 2.401, "bond_order": 0.87, "charge": 0.25}, {"atoms": "Si2–C1", "group": "CH₃", "length_ang": 1.869, "bond_order": 0.9, "charge": -0.86, "angle_from_the_leaving_atom": 102}, {"atoms": "Si2–O3", "group": "OH₂", "length_ang": 1.785, "bond_order": 0.55, "charge": -0.72, "hydrogen_bonds_accepted": 0, "angle_from_the_leaving_atom": 91}, {"atoms": "Si2–Si4", "group": "SiH₃", "length_ang": 2.346, "bond_order": 0.94, "charge": 0.35, "angle_from_the_leaving_atom": 99}, {"atoms": "Si2–O6", "group": "O(O)", "length_ang": 2.167, "bond_order": 0.24, "charge": -0.54, "hydrogen_bonds_accepted": 1, "angle_from_the_leaving_atom": 164}]}, {"point": "intermediate 1", "what": "an adduct", "molecules": "Si₃C₃H₁₄O₄ + 3 H₂O", "free_energy_at_25_C_kJ_per_mol": {"ωB97M-V": 46.6, "PBE0-D3(BJ)": 55.6, "r²SCAN-D4": 52.1, "LC-ωPBE-D3(BJ)": 51.3, "ωB97M-V in C-PCM": 55.7}, "energy_without_thermal_terms_by_ωB97M-V_kJ_per_mol": -5.2, "centre": "Si2", "centre's_charge": 0.84, "centre's_neighbours": [{"atoms": "Si2–Si5", "group": "SiH₃, which leaves", "length_ang": 2.36, "bond_order": 0.94, "charge": 0.37}, {"atoms": "Si2–C1", "group": "CH₃", "length_ang": 1.878, "bond_order": 0.89, "charge": -0.86, "angle_from_the_leaving_atom": 119}, {"atoms": "Si2–O3", "group": "OH₂", "length_ang": 2.31, "bond_order": 0.2, "charge": -0.77, "hydrogen_bonds_accepted": 0, "angle_from_the_leaving_atom": 86}, {"atoms": "Si2–Si4", "group": "SiH₃", "length_ang": 2.353, "bond_order": 0.96, "charge": 0.35, "angle_from_the_leaving_atom": 121}, {"atoms": "Si2–O6", "group": "O(O)", "length_ang": 1.796, "bond_order": 0.55, "charge": -0.54, "hydrogen_bonds_accepted": 0, "angle_from_the_leaving_atom": 87}], "imaginary_modes_counted_as_real_per_cm": ["30i"]}, {"point": "saddle 2", "what": "Between the two ends of its descents, Si5–O6 forms, Si2–Si5 breaks, O6–O7 breaks and H31 moves from O3 to O12.", "unstable_mode_per_cm": "488i", "that_mode_mostly_changes": ["O6–O7", "Si5–O6"], "free_energy_at_25_C_kJ_per_mol": {"ωB97M-V": 83.6, "PBE0-D3(BJ)": 77.1, "r²SCAN-D4": 51.1, "LC-ωPBE-D3(BJ)": 103.0, "ωB97M-V in C-PCM": 96.1}, "energy_without_thermal_terms_by_ωB97M-V_kJ_per_mol": 33.2, "centre": "Si2", "centre's_charge": 0.97, "centre's_neighbours": [{"atoms": "Si2–Si5", "group": "SiH₃(O), which leaves", "length_ang": 2.451, "bond_order": 0.72, "charge": 0.41}, {"atoms": "Si2–C1", "group": "CH₃", "length_ang": 1.873, "bond_order": 0.87, "charge": -0.87, "angle_from_the_leaving_atom": 122}, {"atoms": "Si2–O3", "group": "OH₂", "length_ang": 1.966, "bond_order": 0.36, "charge": -0.73, "hydrogen_bonds_accepted": 0, "angle_from_the_leaving_atom": 91}, {"atoms": "Si2–Si4", "group": "SiH₃", "length_ang": 2.353, "bond_order": 0.94, "charge": 0.34, "angle_from_the_leaving_atom": 122}, {"atoms": "Si2–O6", "group": "O(O)(Si)", "length_ang": 1.754, "bond_order": 0.6, "charge": -0.57, "hydrogen_bonds_accepted": 0, "angle_from_the_leaving_atom": 67}], "other_changing_bonds": [{"atoms": "Si5–O6", "length_ang": 2.39, "bond_order": 0.2}, {"atoms": "O6–O7", "length_ang": 1.655, "bond_order": 0.69}]}, {"point": "the products' complex", "molecules": "Si₃CH₁₀O₂ + C₂H₄O₂ + 3 H₂O", "free_energy_at_25_C_kJ_per_mol": {"ωB97M-V": -523.5, "PBE0-D3(BJ)": -498.1, "r²SCAN-D4": -508.3, "LC-ωPBE-D3(BJ)": -513.0, "ωB97M-V in C-PCM": -522.8}, "energy_without_thermal_terms_by_ωB97M-V_kJ_per_mol": -590.4, "centre": "Si2", "centre's_charge": 1.41, "centre's_neighbours": [{"atoms": "Si2–Si5", "group": "SiH₃(O), which leaves", "length_ang": 3.156, "bond_order": 0, "charge": 1.02}, {"atoms": "Si2–C1", "group": "CH₃", "length_ang": 1.85, "bond_order": 0.85, "charge": -0.91}, {"atoms": "Si2–O3", "group": "OH", "length_ang": 1.658, "bond_order": 0.75, "charge": -0.9, "hydrogen_bonds_accepted": 1}, {"atoms": "Si2–Si4", "group": "SiH₃", "length_ang": 2.356, "bond_order": 0.91, "charge": 0.29}, {"atoms": "Si2–O6", "group": "O(Si)", "length_ang": 1.652, "bond_order": 0.72, "charge": -1.01, "hydrogen_bonds_accepted": 0}]}], "barrier": {"at_25_C_kJ_per_mol": {"ωB97M-V": 101.0, "PBE0-D3(BJ)": 100.7, "r²SCAN-D4": 92.5, "LC-ωPBE-D3(BJ)": 105.5, "ωB97M-V in C-PCM": 103.7}, "range_over_the_methods_kJ_per_mol": 13.0, "that_range_as_percent_of_ωB97M-V's_barrier": 13, "by_ωB97M-V_it_runs": "from the separate reactants to saddle 1", "its_parts_by_ωB97M-V_kJ_per_mol": {"energy_in_a_vacuum": 26.6, "the_continuum": 13.0, "zero_point_energy": 3.8, "thermal_enthalpy": -2.5, "minus_T_times_entropy": 60.1}, "the_same_rise_by_the_structures'_B3LYP-D4_kJ_per_mol": 100.1}, "rates": [{"celsius": 25, "barrier_by_ωB97M-V_kJ_per_mol": 101.0, "log10_of_the_rate_per_second_with_1_mol_per_L_of_etchant": {"ωB97M-V": -4.9, "PBE0-D3(BJ)": -4.9, "r²SCAN-D4": -3.4, "LC-ωPBE-D3(BJ)": -5.7, "ωB97M-V in C-PCM": -5.4}, "log10_of_the_dilute_rate_constant_from_the_separate_reactants_by_ωB97M-V_L_per_mol_s": -4.9}, {"celsius": 80, "barrier_by_ωB97M-V_kJ_per_mol": 112.5, "log10_of_the_rate_per_second_with_1_mol_per_L_of_etchant": {"ωB97M-V": -3.8, "PBE0-D3(BJ)": -3.7, "r²SCAN-D4": -2.5, "LC-ωPBE-D3(BJ)": -4.4, "ωB97M-V in C-PCM": -4.2}}], "another_path": {"mechanism": "oxidation in several steps", "points": ["the reactants' complex", {"point": "saddle 3", "what": "Between the two ends of its descents, Si2–O6 forms.", "unstable_mode_per_cm": "76i", "that_mode_mostly_changes": ["Si2–O6"], "free_energy_at_25_C_kJ_per_mol": {"ωB97M-V": 101.4, "PBE0-D3(BJ)": 100.7, "r²SCAN-D4": 93.0, "LC-ωPBE-D3(BJ)": 105.5, "ωB97M-V in C-PCM": 104.1}, "energy_without_thermal_terms_by_ωB97M-V_kJ_per_mol": 36.5, "centre": "Si2", "centre's_charge": 0.94, "centre's_neighbours": [{"atoms": "Si2–Si5", "group": "SiH₃, which leaves", "length_ang": 2.399, "bond_order": 0.88, "charge": 0.24}, {"atoms": "Si2–C1", "group": "CH₃", "length_ang": 1.879, "bond_order": 0.86, "charge": -0.87, "angle_from_the_leaving_atom": 101}, {"atoms": "Si2–O3", "group": "OH", "length_ang": 1.714, "bond_order": 0.67, "charge": -0.83, "hydrogen_bonds_accepted": 1, "angle_from_the_leaving_atom": 100}, {"atoms": "Si2–Si4", "group": "SiH₃", "length_ang": 2.355, "bond_order": 0.94, "charge": 0.34, "angle_from_the_leaving_atom": 98}, {"atoms": "Si2–O6", "group": "O(O)", "length_ang": 2.322, "bond_order": 0.17, "charge": -0.55, "hydrogen_bonds_accepted": 1, "angle_from_the_leaving_atom": 172}]}, {"point": "intermediate 2", "what": "an adduct", "molecules": "Si₃C₃H₁₃O₄⁻ + H₃O⁺ + 2 H₂O", "free_energy_at_25_C_kJ_per_mol": {"ωB97M-V": 86.5, "PBE0-D3(BJ)": 84.2, "r²SCAN-D4": 69.6, "LC-ωPBE-D3(BJ)": 97.4, "ωB97M-V in C-PCM": 97.3}, "energy_without_thermal_terms_by_ωB97M-V_kJ_per_mol": 26.8, "centre": "Si2", "centre's_charge": 1.05, "centre's_neighbours": [{"atoms": "Si2–Si5", "group": "SiH₃, which leaves", "length_ang": 2.379, "bond_order": 0.88, "charge": 0.29}, {"atoms": "Si2–C1", "group": "CH₃", "length_ang": 1.881, "bond_order": 0.83, "charge": -0.89, "angle_from_the_leaving_atom": 119}, {"atoms": "Si2–O3", "group": "OH", "length_ang": 1.716, "bond_order": 0.67, "charge": -0.86, "hydrogen_bonds_accepted": 1, "angle_from_the_leaving_atom": 123}, {"atoms": "Si2–Si4", "group": "SiH₃", "length_ang": 2.474, "bond_order": 0.77, "charge": 0.16, "angle_from_the_leaving_atom": 89}, {"atoms": "Si2–O6", "group": "O(O)", "length_ang": 1.932, "bond_order": 0.36, "charge": -0.5, "hydrogen_bonds_accepted": 1, "angle_from_the_leaving_atom": 81}]}, {"point": "saddle 4", "what": "Between the two ends of its descents, Si5–O6 forms, Si2–Si5 breaks and O6–O7 breaks.", "unstable_mode_per_cm": "314i", "that_mode_mostly_changes": ["O6–O7", "Si5–O6", "Si2–O6"], "free_energy_at_25_C_kJ_per_mol": {"ωB97M-V": 95.3, "PBE0-D3(BJ)": 87.4, "r²SCAN-D4": 61.4, "LC-ωPBE-D3(BJ)": 113.4, "ωB97M-V in C-PCM": 106.5}, "energy_without_thermal_terms_by_ωB97M-V_kJ_per_mol": 36.6, "centre": "Si2", "centre's_charge": 1.09, "centre's_neighbours": [{"atoms": "Si2–Si5", "group": "SiH₃, which leaves", "length_ang": 2.414, "bond_order": 0.8, "charge": 0.29}, {"atoms": "Si2–C1", "group": "CH₃", "length_ang": 1.879, "bond_order": 0.83, "charge": -0.89, "angle_from_the_leaving_atom": 118}, {"atoms": "Si2–O3", "group": "OH", "length_ang": 1.716, "bond_order": 0.66, "charge": -0.86, "hydrogen_bonds_accepted": 1, "angle_from_the_leaving_atom": 127}, {"atoms": "Si2–Si4", "group": "SiH₃", "length_ang": 2.469, "bond_order": 0.76, "charge": 0.17, "angle_from_the_leaving_atom": 87}, {"atoms": "Si2–O6", "group": "O(O)", "length_ang": 1.844, "bond_order": 0.44, "charge": -0.52, "hydrogen_bonds_accepted": 1, "angle_from_the_leaving_atom": 76}], "other_changing_bonds": [{"atoms": "Si5–O6", "length_ang": 2.672, "bond_order": 0.1}, {"atoms": "O6–O7", "length_ang": 1.557, "bond_order": 0.83}]}, "the products' complex"], "barrier_at_25_C_kJ_per_mol": {"ωB97M-V": 101.4, "PBE0-D3(BJ)": 100.7, "r²SCAN-D4": 93.0, "LC-ωPBE-D3(BJ)": 113.4, "ωB97M-V in C-PCM": 106.5}}, "net_reaction": {"about": "That bond's reaction with the neutral reagent, between separate molecules in the continuum with no explicit water, each at 1 mol/L but for water, which is pure. The path's own products may differ from these, as by taking up water. Against eight measured equilibria, ωB97M-V's net reactions are 28 kJ/mol (109%) too favourable for the four in which HF replaces a borate's OH, and 6 (47%) off on average for the rest.", "smiles": "CC(=O)OO + C[Si](O)([SiH3])[SiH3] >> CC(=O)O + C[Si](O)([SiH3])O[SiH3]", "free_energy_at_25_C_kJ_per_mol": {"ωB97M-V": -538.2, "PBE0-D3(BJ)": -508.0, "r²SCAN-D4": -516.0, "LC-ωPBE-D3(BJ)": -527.8, "CCSD(T)": -543.9, "ωB97M-V in C-PCM": -538.4}, "energy_without_thermal_terms_by_ωB97M-V_kJ_per_mol": -545.9}, "other_saddles_or_held_points": {"about": "These are the structures' own B3LYP-D4 energies, with no thermal terms, above the reactants' complex. None is on the paths above.", "list": [{"between": ["the products' complex", "an intermediate with the bond whole"], "is_a_saddle": true, "energy_kJ_per_mol": 83.5, "changing_bonds_ang": ["Si–Si 2.40", "Si–O 2.71", "Si–O 1.81", "O–O 1.59"]}]}, "starts_in_the_search": 7279, "series": ["Si(SiH₃)(OH)R–SiH₃, in which what changes is the group R on the centre", "Si(SiH₃)(CH₃)(OH)–SiH₃ with each etchant"], "structures_ang": {"the separate cluster": ["C -0.356 -0.721 1.821", "Si 0.372 -0.160 0.198", "O 2.010 -0.525 0.285", "Si 0.073 2.158 -0.106", "Si -0.616 -1.307 -1.609", "H -0.205 -1.803 1.962", "H -1.439 -0.517 1.843", "H 0.114 -0.187 2.663", "H 2.569 -0.293 -0.472", "H -1.375 2.488 -0.214", "H 0.743 2.626 -1.351", "H 0.638 2.932 1.035", "H -0.496 -2.783 -1.445", "H 0.031 -0.937 -2.898", "H -2.063 -0.971 -1.712"], "the reactants' complex": ["C 3.060 -0.428 -0.453", "Si 1.293 -0.513 -1.042", "O 0.338 -0.545 0.347", "Si 0.871 -2.494 -2.245", "Si 0.716 1.369 -2.336", "O 0.312 1.326 2.201", "O 0.116 2.467 1.361", "C -1.186 2.726 1.089", "C -1.306 3.954 0.240", "O -2.103 2.034 1.479", "O -2.272 -0.596 0.258", "O -2.401 -2.715 1.993", "O 0.361 -2.749 2.056", "H 3.219 0.478 0.154", "H 3.308 -1.310 0.158", "H 3.749 -0.395 -1.312", "H -0.666 -0.585 0.235", "H -0.557 -2.571 -2.655", "H 1.174 -3.688 -1.407", "H 1.708 -2.563 -3.474", "H 1.208 2.630 -1.717", "H -0.762 1.471 -2.478", "H 1.304 1.262 -3.699", "H 0.395 0.584 1.524", "H -1.670 3.643 -0.752", "H -2.060 4.617 0.689", "H -0.349 4.478 0.132", "H -2.435 -1.319 0.915", "H -2.421 0.237 0.742", "H -2.726 -2.511 2.883", "H 0.734 -3.506 1.578", "H -1.420 -2.802 2.090", "H 0.470 -1.986 1.444"], "saddle 1": ["C -1.209 0.834 1.760", "Si -0.964 -0.645 0.644", "O -1.469 -0.308 -1.034", "Si 0.611 -2.328 1.081", "Si -2.971 -1.896 1.053", "O 0.764 0.275 -0.288", "O 1.742 0.813 0.602", "C 1.872 2.136 0.497", "C 2.913 2.669 1.435", "O 1.212 2.824 -0.271", "O -0.862 1.998 -1.888", "O 1.817 -0.935 -2.415", "O -0.665 -1.881 -2.833", "H -1.676 0.514 2.704", "H -0.280 1.371 1.994", "H -1.903 1.535 1.267", "H -1.235 0.641 -1.400", "H 1.899 -1.842 1.643", "H 0.069 -3.354 2.018", "H 0.906 -3.031 -0.198", "H -3.085 -3.110 0.185", "H -4.234 -1.125 0.829", "H -3.045 -2.401 2.459", "H 1.511 -0.431 -1.608", "H 3.655 3.235 0.851", "H 3.408 1.869 1.998", "H 2.425 3.368 2.131", "H -0.111 2.251 -1.293", "H -1.556 2.658 -1.737", "H 0.300 -1.631 -2.787", "H 2.070 -0.258 -3.060", "H -1.199 -0.999 -1.772", "H -0.708 -2.814 -2.570"], "intermediate 1": ["C 0.121 -0.153 -2.428", "Si -0.085 -0.191 -0.562", "O -0.096 2.106 -0.807", "Si 1.829 0.184 0.754", "Si -2.242 0.075 0.358", "O -0.286 -1.948 -0.247", "O 0.816 -2.730 -0.774", "C 1.451 -3.446 0.178", "C 2.584 -4.226 -0.424", "O 1.141 -3.432 1.350", "O -0.746 1.575 3.569", "O -0.098 3.388 1.588", "O -2.310 2.710 -2.329", "H 0.252 -1.172 -2.821", "H 0.994 0.452 -2.716", "H -0.767 0.290 -2.904", "H -0.884 2.384 -1.334", "H 1.488 0.071 2.199", "H 2.456 1.513 0.534", "H 2.862 -0.851 0.474", "H -2.525 1.459 0.810", "H -3.253 -0.278 -0.679", "H -2.456 -0.834 1.516", "H -1.691 1.365 3.623", "H 3.526 -3.793 -0.052", "H 2.522 -5.266 -0.070", "H 2.574 -4.194 -1.520", "H -0.366 2.752 2.295", "H -0.318 0.725 3.378", "H -0.743 4.109 1.642", "H -0.144 2.607 0.047", "H -2.495 1.917 -2.857", "H -3.110 2.835 -1.794"], "saddle 2": ["C 0.187 0.107 -2.550", "Si 0.008 0.111 -0.686", "O -0.214 2.065 -0.697", "Si 1.988 0.301 0.573", "Si -2.175 -0.156 0.394", "O -0.389 -1.562 -0.344", "O 0.716 -2.707 -0.798", "C 1.243 -3.327 0.239", "C 2.302 -4.319 -0.184", "O 0.948 -3.117 1.409", "O -0.552 1.366 3.631", "O -0.470 3.231 1.628", "O -2.085 2.901 -2.381", "H 0.585 -0.861 -2.888", "H 0.858 0.909 -2.894", "H -0.794 0.257 -3.030", "H -0.927 2.405 -1.315", "H 1.715 0.195 2.033", "H 2.698 1.589 0.346", "H 2.930 -0.799 0.229", "H -2.795 1.201 0.465", "H -3.132 -1.013 -0.353", "H -2.086 -0.648 1.793", "H -1.280 0.733 3.527", "H 3.284 -3.841 -0.033", "H 2.245 -5.205 0.464", "H 2.207 -4.607 -1.238", "H -0.540 2.559 2.352", "H 0.249 0.827 3.525", "H -1.289 3.748 1.680", "H -0.342 2.525 0.195", "H -2.126 2.271 -3.118", "H -2.967 2.860 -1.975"], "the products' complex": ["C 2.499 0.749 1.243", "Si 1.606 0.747 -0.376", "O 1.648 -0.805 -0.959", "Si 2.537 2.202 -1.978", "Si -1.311 1.884 -0.779", "O 0.032 1.188 -0.134", "O -0.516 -1.118 2.378", "C -1.640 -0.494 2.096", "C -2.007 0.568 3.090", "O -2.322 -0.743 1.100", "O -1.829 -2.432 -0.987", "O -0.152 -1.325 -2.860", "O 0.431 -2.746 0.593", "H 3.543 0.423 1.109", "H 2.507 1.760 1.680", "H 2.006 0.066 1.953", "H 0.990 -2.116 0.080", "H 3.973 1.882 -2.209", "H 2.450 3.624 -1.545", "H 1.827 2.079 -3.281", "H -2.098 0.892 -1.546", "H -0.904 2.983 -1.691", "H -2.131 2.437 0.322", "H -0.327 -2.915 -0.007", "H -3.038 0.907 2.932", "H -1.320 1.419 2.953", "H -1.873 0.196 4.116", "H -2.071 -1.821 -0.248", "H -0.825 -1.748 -2.274", "H 1.064 -1.005 -1.744", "H 0.088 -2.004 -3.508", "H -2.621 -2.957 -1.178", "H -0.217 -1.779 1.658"], "saddle 3": ["C -1.638 2.095 0.500", "Si -1.678 0.398 -0.306", "O -0.763 0.197 -1.741", "Si -1.862 -1.483 1.099", "Si -3.889 0.362 -1.235", "O 0.565 0.356 0.297", "O 0.869 -0.098 1.617", "C 1.679 -1.149 1.636", "C 1.973 -1.619 3.026", "O 2.121 -1.684 0.621", "O 3.072 0.616 -2.590", "O 1.422 -1.174 -1.857", "O 2.385 2.085 -0.462", "H -1.125 2.073 1.472", "H -2.652 2.503 0.639", "H -1.083 2.783 -0.160", "H -1.258 0.226 -2.574", "H -0.771 -2.475 0.910", "H -1.891 -1.099 2.538", "H -3.142 -2.199 0.827", "H -4.895 0.430 -0.131", "H -4.211 -0.878 -2.006", "H -4.210 1.504 -2.149", "H 4.003 0.352 -2.518", "H 1.585 -0.925 3.782", "H 1.504 -2.607 3.159", "H 3.060 -1.741 3.140", "H 2.132 -0.502 -2.205", "H 2.907 1.248 -1.833", "H 1.650 -1.325 -0.879", "H 0.544 -0.651 -1.833", "H 1.931 2.918 -0.659", "H 1.667 1.461 -0.128"], "intermediate 2": ["C 1.411 -1.419 -2.013", "Si 0.331 0.085 -1.680", "O 1.082 1.392 -0.860", "Si 0.603 1.095 -3.922", "Si -2.013 -0.054 -2.060", "O -0.227 -0.525 0.066", "O 0.881 -0.697 1.019", "C 0.601 -1.553 2.006", "C 1.773 -1.712 2.931", "O -0.476 -2.112 2.139", "O -2.025 -0.197 3.650", "O 0.134 2.800 1.250", "O -1.710 1.056 1.416", "H 0.981 -1.995 -2.849", "H 2.423 -1.106 -2.320", "H 1.501 -2.087 -1.143", "H 1.581 1.994 -1.431", "H 1.938 1.749 -4.145", "H 0.487 0.094 -5.031", "H -0.386 2.164 -4.281", "H -2.199 -0.589 -3.441", "H -2.585 1.324 -2.063", "H -2.881 -0.871 -1.162", "H -1.654 -1.056 3.369", "H 2.643 -1.129 2.607", "H 1.461 -1.394 3.938", "H 2.032 -2.781 2.978", "H -1.869 0.631 2.331", "H -2.949 -0.378 3.883", "H 0.778 2.766 1.975", "H 0.557 2.311 0.494", "H -1.035 1.828 1.495", "H -1.188 0.365 0.854"], "saddle 4": ["C 1.500 -1.385 -2.067", "Si 0.391 0.077 -1.663", "O 1.186 1.374 -0.869", "Si 0.461 1.149 -3.885", "Si -1.990 -0.175 -1.977", "O -0.201 -0.519 -0.021", "O 0.913 -0.708 1.050", "C 0.561 -1.544 2.015", "C 1.678 -1.743 3.007", "O -0.536 -2.080 2.104", "O -2.076 -0.145 3.560", "O 0.267 2.786 1.249", "O -1.642 1.120 1.364", "H 1.011 -2.024 -2.822", "H 2.457 -1.044 -2.495", "H 1.714 -2.002 -1.181", "H 1.687 1.965 -1.450", "H 1.739 1.895 -4.146", "H 0.356 0.162 -5.007", "H -0.617 2.153 -4.156", "H -2.149 -0.673 -3.375", "H -2.616 1.178 -1.933", "H -2.826 -1.059 -1.115", "H -1.714 -1.009 3.280", "H 2.573 -1.165 2.751", "H 1.310 -1.449 4.001", "H 1.920 -2.817 3.037", "H -1.841 0.687 2.271", "H -3.017 -0.303 3.739", "H 0.901 2.721 1.980", "H 0.684 2.298 0.488", "H -0.927 1.860 1.463", "H -1.158 0.419 0.801"]}, "run_times": ["search by a learned potential (OrbMol-v2) plus a model of solvation (33 atoms): 873 s on 32 vCPUs (AMD EPYC).", "convergence of saddles, with the descents to their ends, by B3LYP-D4 in C-PCM water, in PySCF, 9 runs (33 atoms): 192 to 2,431 s each on 16 vCPUs (AMD EPYC, Intel Xeon).", "relaxation of the lowest candidates by B3LYP-D4 in C-PCM water, in PySCF, 6 runs (33 atoms): 46 to 1,638 s each on 16 vCPUs (AMD EPYC, Intel Xeon).", "vibrations by B3LYP-D4 in C-PCM water, in PySCF, 8 runs (33 atoms): 755 to 1,328 s each on 32 vCPUs (AMD EPYC, Intel Xeon).", "def2-TZVPD single points in PySCF, in four functionals in SMD water, and in ωB97M-V also in C-PCM and a vacuum, 10 runs (33 atoms): 858 to 1,160 s each on 8 vCPUs (AMD EPYC, Intel Xeon).", "search by a learned potential (OrbMol-v2) plus a model of solvation, 3 runs (15 to 18 atoms): 21 to 634 s each on 16 vCPUs (AMD EPYC).", "relaxation of the lowest candidates by B3LYP-D4 in C-PCM water, in PySCF, 5 runs (8 to 18 atoms): 30 to 246 s each on 4 vCPUs (AMD EPYC, Intel Xeon).", "vibrations by B3LYP-D4 in C-PCM water, in PySCF, 3 runs (15 to 18 atoms): 103 to 214 s each on 16 vCPUs (AMD EPYC).", "search by a learned potential (OrbMol-v2) plus a model of solvation, 2 runs (8 to 9 atoms): 22 to 279 s each on 4 vCPUs (AMD EPYC).", "vibrations by B3LYP-D4 in C-PCM water, in PySCF, 2 runs (8 to 9 atoms): 50 to 58 s each on 4 vCPUs (AMD EPYC).", "def2-TZVPD single points in PySCF, in four functionals in SMD water, and in ωB97M-V also in C-PCM and a vacuum, 5 runs (8 to 18 atoms): 44 to 325 s each on 4 vCPUs (AMD EPYC)."]}